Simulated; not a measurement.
{"formula": "YB6", "space_group": "Pm-3m", "property": "dilute substitutional solute", "of": {"solute": "Ti", "on_the_site_of": "Y"}, "method": {"name": "r²SCAN supercell, relaxed in a fixed cell and corrected for its strain", "program": "dft", "known_error": "In pure non-magnetic metals, plain r²SCAN missed 22 measured heats of solution by 0.13 eV on average and up to 0.5, 32 changes of volume by 0.6 Å³ and up to 3.8, with transition metals' the worst, and 18 bindings with a vacancy by 0.07 eV and up to 0.2, and all three heats at saturation were 0.3 to 0.7 eV too high; no compound was checked."}, "notes": ["One atom of Ti took the place of one of Y in a supercell of 84 atoms that repeats every 10.0 Å, and the atoms were relaxed in the fixed cell."], "structure": {"cell": {"a": 4.089}, "sites": [["Y", "1a", 0, 0, 0], ["B", "6f", 0.1989, 0.5, 0.5]], "relaxed_in": "r²SCAN", "starting_structure": "a calculated one from the Materials Project"}, "values": {"replaces": "Y", "heat_of_solution_from_its_element_eV": -0.33, "chemical_potential_of_the_replaced_atom_for_that_heat_from_its_element_eV": -3.23, "heat_of_solution_at_saturation_eV": 2.98, "change_of_volume_Å3_per_solute_atom": 1.7, "solute_moment_μB": 1.1, "strongest_binding_with_a_neighbouring_vacancy_that_is_not_rare_at_that_chemical_potential_eV": -0.18, "that_vacancy_is_of": "Y"}, "ground_state": {"method": "r²SCAN", "program": "dft", "energy_above_hull_meV_per_atom": 13, "magnetic_order": "none"}, "notes_on_the_results": {"notes": ["Its heat of solution on Y is −0.33 eV, counted from ω-Ti (space group P6/mmm, lower in r²SCAN than its usual form), so dissolving it gives off heat. That is for the growth of the host that favours the solute most, with a chemical potential, counted from the element at 0 K, of −3.23 eV for Y, in equilibrium with solid YB₄ from the Materials Project and solid YB₁₂ from the Materials Project. At saturation the heat on Y is 2.98 eV, with chemical potentials, counted from the elements at 0 K, of −3.31 eV for Ti and −3.23 eV for Y, in equilibrium with solid YB₄ from the Materials Project, solid YB₁₂ from the Materials Project and solid TiB₂ from the Materials Project. The higher the heat at saturation, the less dissolves there. The other elements' sites weren't calculated, and may be cheaper.", "Relaxing moves the nearest atoms: 24 B by under 0.01 Å on average. The Ti ends 0.99 Å off the site, and as nearest neighbours has 12 B at 2.46 to 2.88 Å. By the cell's stress and the host's bulk modulus, each atom of Ti would swell the crystal by 1.7 Å³, or 17% of a mean atom's volume. The Ti has a moment of 1.09 μB. A real solute's may fluctuate or be screened, which this calculation can't show, and its size and heat depend on it. The cell has a net moment of 1.50 μB, along the solute's.", "Its binding energy with a vacancy of Y at 4.09 Å is −0.18 eV, so they repel. There the Ti, which is on Y, moves 0.05 Å towards the empty site. With other neighbours it is 0.43 eV for B at 3.00 Å. Each is counted from the solute and the vacancy in cells of their own, with every cell corrected for its strain. A lone vacancy takes −0.85 eV on Y and 2.02 eV on B, in the growth for which the heat of solution is given. A kind that takes over 0.3 eV more than the cheapest is rare, and its binding doesn't count. The binding of −0.18 eV is counted from cells with net moments of 1.4 μB for the pair, 0.0 for the lone vacancy and 1.5 for the lone Ti, which the real crystal may lack.", "No site between the atoms was calculated. Each cell was relaxed again after the Ti, or a lone vacancy's neighbour, had been pushed 0.3 Å off its place, so that no symmetry could hold it. That lowered the cell's energy by 0.47 eV for the lone Ti on Y, and the results above are for that form. A lower form may still have been missed. Zero-point motion and the entropy of vibrations are left out."]}, "run_times": {"this_property": ["Choice of a supercell: 4 s on 16 vCPUs (AMD EPYC).", "r²SCAN single point (7 atoms, 2,304 k-points): 11 s on 4 vCPUs (AMD EPYC).", "r²SCAN single point, 2 runs (7 atoms, 2,304 k-points): 24 s each on 4 vCPUs (AMD EPYC).", "r²SCAN single point, 10 runs: from 32 s (84 atoms, 3×3×3 k-mesh, spin-polarised) to 8.2 min (84 atoms, 192 k-points, spin-polarised) on 16 vCPUs (AMD EPYC), summing to 30 min.", "r²SCAN relaxation in a fixed cell, 18 runs (3×3×3 k-mesh): from 17 s (84 atoms, 4 steps) to 2.3 min (84 atoms, spin-polarised, 8 steps) on 16 vCPUs (AMD EPYC), summing to 19 min.", "r²SCAN relaxation in a fixed cell (83 atoms, 3×3×3 k-mesh, 9 steps): 57 s on 16 vCPUs (AMD EPYC).", "Together these used 13 vCPU-hours.", "Its runs, timed or not, include those on the perfect crystal, but not any shared ones behind its elements' energies and its competing phases."]}}